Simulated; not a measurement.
{"fragment": "H", "formula": "H", "covered_by": "O*, 8 in the cell, or 5.0 a nm²", "face": "Ir(111)", "about": "Part of a network of reactions for the thermal atomic layer deposition of Ir on itself. The slab was cut from the crystal at rev-vdW-DF2's lattice (a = 3.859 Å), and is 11.1 Å thick, with its lowest 67% of atoms held. In rev-vdW-DF2's tests of this slab with Cl, CO and an adatom, a finer k-mesh than the energies' moved an energy of adsorption by up to 0.02 eV (1.0%), a wider cell (where the site was the same) by 0.05 eV (2.3%), and more held layers by 0.06 eV (2.9%), where the percentages are of those energies' mean size.", "method": "Plane-wave PAW DFT in our DFT code. rev-vdW-DF2 made the structures and vibrations, from starts that learned potentials proposed, and r²SCAN+rVV10, optB88-vdW and RPBE are single points on those structures. optB88-vdW is close kin to rev-vdW-DF2, so their agreement shows little. RPBE has no dispersion, so it binds large fragments too weakly, to the slab and to each other. A star marks what is adsorbed. Energies are electronic, with no zero-point energy unless they say so. PET-MAD ran with D3 dispersion. The slab is Ir150, with its lowest 100 atoms held, in a cell of 1.61 nm² by 25 Å, with a dipole correction. Its k-mesh is 2×2 shifted for structures and 3×3 shifted for energies, which are extrapolated from a Gaussian smearing of 0.2 eV. Each energy had a search for lower electronic states. rev-vdW-DF2's also tested for a magnet, and the other methods have spin only where it found one. In a bond or a structure the slab's atoms are marked (s) and the layer's (l), and z is from the slab's highest atom under the layer alone. Atoms count as bonded within 1.22 times the sum of their covalent radii plus 0.1 Å, and hollows of different stacking aren't told apart. Wavenumbers are with the slab held still, so by the reduced mass the stretch of a bond to one of its atoms is too low, by up to about half where that atom is much the lighter. The layer is held still too, so the stretch of a heavy atom's bond to one of its light atoms can be several times too low. The layer's copies are spectators, and whatever the equation names is added to them. Every structure has that same count, which stay whole on the slab but are arranged anew, and its energy is taken against the layer alone, as its own search arranged it, which needn't be the lowest way. What is added can squeeze the spectators into the rest of a small cell, which can cost more than on a wide face at this coverage. Only a metal atom that is added, bare or in a complex, may bond to spectators, and not if one of its ligands is their like. Any other bond to one counts as another species, and so as another step. Whether such a layer would form, or last at a process's temperature, isn't tested here.", "the_layer_alone_in_rev-vdW-DF2": {"copies_by_their_bonds": {"O to 3 Ir": 8}}, "known_errors": ["Against 9 binding energies of H, O and small molecules on Ru, Rh and Ir, derived from measurements, the mean absolute error was 0.33 eV (29% of the mean size) in rev-vdW-DF2, 0.49 (43%) in r²SCAN+rVV10, 0.33 (29%) in optB88-vdW and 0.29 (25%) in RPBE. In rev-vdW-DF2, all of them were too strong. RPBE's error is mostly that of NH₃ and two alkanes, which it binds too weakly or not at all. In rev-vdW-DF2, 7 differences between them of over 0.2 eV (0.61 on average) were 25% off, and 100% had the right sign. So rev-vdW-DF2 missed our pass mark (0.2 eV and 25%, with differences under 50% off and 85% right in sign). Trends between faces are barely tested. No measured case had a halogen, a precursor or a large ligand, or was on Mo or a compound.", "That check is of clean faces. Among spectators only two values were checked, water's binding among O on Ru and CO's barrier to burning among O on Rh (with 0.44 of a layer, against the measured 0.5), and the mean absolute error was 0.18 eV (20% of the mean size) in rev-vdW-DF2, 0.33 (37%) in r²SCAN+rVV10, 0.18 (21%) in optB88-vdW and 0.27 (30%) in RPBE. These are too few for a pass.", "A lower arrangement may exist. A fragment that is no step's reactant has seldom had such a start.", "Of 161 random states and tops on covered faces, a search twice as long from another seed found one lower by over 0.1 eV for 29 (18%), by 1.12 eV at most, and only a higher one for 25. It found one for 1 of the 2 that had none.", "In 14 random cases with no spin in the narrower cells, VASP's r²SCAN+rVV10 gave the saddles' heights over their two ends within 0.008 eV of this program's on average (1.0% of their mean size), and 0.04 eV at worst."], "search": "The learned potential PET-MAD relaxed 56 starts, and then 32 changes to the lowest. Another learned potential relaxed the lowest again. DFT relaxed 4 of the proposed structures.", "reaction": "0.5 H2(g) → H*", "its_energy_eV": {"covered": {"rev-vdW-DF2": -0.4, "r²SCAN+rVV10": -0.54, "optB88-vdW": -0.36, "RPBE": -0.25, "range": "0.29 eV, 75% of their mean size (0.18 eV without RPBE)", "signs": "agree"}, "clean": {"rev-vdW-DF2": -0.5, "r²SCAN+rVV10": -0.62, "optB88-vdW": -0.47, "RPBE": -0.37}}, "rise_from_the_clean_face_eV": {"rev-vdW-DF2": 0.1, "r²SCAN+rVV10": 0.08, "optB88-vdW": 0.11, "RPBE": 0.13, "range": "0.05 eV, 48% of their mean size (0.03 eV without RPBE)", "signs": "agree"}, "in_rev-vdW-DF2": {"bonded": "H to 1 Ir", "bonded_on_the_clean_face": "H to 1 Ir", "bonds_to_the_slab_Å": {"H1–Ir(s)": [1.6]}, "bader_charge_e": -0.05, "work_function_eV": {"the_layer_alone": 6.11, "with_it": 6.12}, "wavenumbers_cm-1": "450 468 2123", "to_the_nearest_spectators_Å": ["H1–O(l) 3.15", "H1–O(l) 3.21", "H1–O(l) 4.27"], "structure_Å": "H1 0.00 0.00 1.53; Ir(s) 0.01 0.03 -0.07; O(l) 0.01 -3.13 1.23; O(l) 2.74 1.65 1.22; O(l) 4.18 -0.82 1.25"}, "notes": ["Some of the clean face's values are from a cell of another width."], "run_times": ["a search for a fragment's layers with the learned potential PET-MAD (179 atoms): 2,130 s on 16 vCPUs (AMD EPYC).", "anneals by molecular dynamics, and relaxations with a learned potential, and not DFT (158 atoms): 141 s on one shared H100.", "relaxations with a learned potential, and not DFT, 2 runs (158 to 159 atoms): 1 s each on one shared H100.", "rev-vdW-DF2 relaxation of a slab in our DFT code, 8 runs (158 to 159 atoms): 162 to 429 s each on 16 vCPUs (AMD EPYC, Intel Xeon).", "a run of our DFT code that needed more memory, 3 runs (158 to 159 atoms): 214 to 437 s each on 16 vCPUs (AMD EPYC, Intel Xeon).", "rev-vdW-DF2 single point on a slab in our DFT code, with a search for lower electronic states, 3 runs (158 to 159 atoms): 683 to 1,241 s each on 32 vCPUs (AMD EPYC, Intel Xeon).", "a search for a fragment's poses with the learned potential PET-MAD (151 atoms): 114 s on 16 vCPUs (AMD EPYC).", "a search for a fragment's poses among spectators with the learned potential PET-MAD (159 atoms): 244 s on 16 vCPUs (AMD EPYC).", "r²SCAN+rVV10 single point on a slab in our DFT code, with a search for lower electronic states, 2 runs (158 to 159 atoms): 511 to 1,109 s each on 16 vCPUs (AMD EPYC, Intel Xeon).", "optB88-vdW single point on a slab in our DFT code, with a search for lower electronic states, 2 runs (158 to 159 atoms): 233 to 246 s each on 16 vCPUs (AMD EPYC, Intel Xeon).", "RPBE single point on a slab in our DFT code, with a search for lower electronic states, 2 runs (158 to 159 atoms): 164 to 195 s each on 16 vCPUs (AMD EPYC).", "rev-vdW-DF2 single point on a slab in our DFT code, with a search for lower electronic states (158 atoms): 85 s on 16 vCPUs (AMD EPYC).", "rev-vdW-DF2 force constants of an adsorbate by finite differences in our DFT code (159 atoms): 633 s on 16 vCPUs (Intel Xeon)."]}